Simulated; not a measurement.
{"formula": "V3Ni4As4", "space_group": "Pm", "property": "relaxed structure and formation energy", "method": {"name": "r²SCAN", "program": "dft", "known_error": "On magnetic metals in our tests, it missed measured formation enthalpies by 0.08 eV per atom and volumes by 2% on average. Its competing phases and elements may have used any of our builds. Put on one zero, their energies agreed within 0.13 meV per atom in nine of ten, but about one magnetic run in fifty ended in another state."}, "notes": ["A learned potential took the relaxation's first steps, and DFT finished it. No distortion of lower symmetry was looked for, except any that an order of spins or orbitals brings, so the crystal may be unstable against one.", "The hull is built from a list of measured and predicted phases of these elements, in the same method. Most of those were relaxed by a learned potential and then loosely by DFT, which in a few left the potential's cell as it was.", "In our tests the cohesive energies of 22 transition metals missed by 0.4 eV per atom on average, and a compound carries its elements' errors in proportion.", "The states at the Fermi level are averaged over about 0.1 eV.", "A label such as V1 counts that element's sites, in the structure's order.", "The formation energy is relative to bcc V, ferromagnetic fcc Ni and black As (not its usual form).", "Our list of phases has no other structure of this formula, so none was compared.", "r²SCAN can give a metal moments that are too large, or that the real one lacks, and can choose the wrong order."], "values": {"formation_energy_eV_per_atom": -0.477, "energy_above_hull_meV_per_atom": 0, "cohesive_energy_eV_per_atom": 4.49, "band_gap_eV": 0.0, "states_at_fermi_level_per_eV_per_atom": 0.45, "unenhanced_sommerfeld_coefficient_mJ_per_K2_per_mol_of_atoms": 1.07, "density_g_per_cm3": 7.42, "volume_Å3_per_atom": 13.99, "magnetic_order": "ferrimagnetic", "kind_of_order_is_decided_in_this_method": true, "net_moment_μB_per_formula_unit": 1.57, "dimensions_of_bonding": 3, "is_polar": true, "nearest_neighbours_Å": {"Ni–As": 2.28, "V–As": 2.44}, "neighbours": {"V1": "5 As (1 at 2.44, 2 at 2.52 and 2 at 2.62 Å), 6 Ni at 2.70 to 2.95 Å and 2 V at 3.07 and 3.21 Å [1 more As at 3.44 Å]", "V2": "5 As (1 at 2.58, 2 at 2.59 and 2 at 2.71 Å), 6 Ni at 2.65 to 2.85 Å and 4 V (1 at 3.07, 2 at 3.12 and 1 at 3.21 Å) [1 more As at 3.56 Å]", "V3": "5 As (1 at 2.55, 2 at 2.58 and 2 at 2.70 Å), 6 Ni at 2.69 to 2.83 Å and 2 V at 3.12 Å [1 more As at 3.44 Å]", "Ni1 and Ni2": "4 As at 2.28 to 2.39 Å, 2 Ni at 2.54 to 2.73 Å and 4 V at 2.65 to 2.95 Å", "Ni3 and Ni4": "4 As at 2.30 to 2.39 Å, 2 Ni at 2.54 to 2.73 Å and 5 V at 2.69 to 2.88 Å", "As1": "4 Ni (1 at 2.30 and 3 at 2.33 Å) and 3 V at 2.58 Å", "As2": "4 Ni (1 at 2.28, 2 at 2.37 and 1 at 2.39 Å) and 3 V (1 at 2.44 and 2 at 2.70 Å)", "As3": "4 Ni (2 at 2.32, 1 at 2.36 and 1 at 2.39 Å) and 4 V (2 at 2.52 and 2 at 2.71 Å)", "As4": "4 Ni (1 at 2.30, 2 at 2.32 and 1 at 2.39 Å) and 5 V (1 at 2.55, 2 at 2.59 and 2 at 2.62 Å)"}, "lowest_mixture_of_other_formulas": [{"formula": "VNiAs", "space_group": "Pnma", "share_of_atoms": 0.716, "formation_energy_eV_per_atom": -0.503, "structure_is_from": "the Materials Project"}, {"formula": "Ni11As8", "space_group": "P4_12_12", "share_of_atoms": 0.216, "formation_energy_eV_per_atom": -0.309, "structure_is_from": "the Materials Project"}, {"formula": "VAs", "space_group": "Cmcm", "share_of_atoms": 0.068, "formation_energy_eV_per_atom": -0.658, "structure_is_from": "the Materials Project"}], "energy_above_that_mixture_meV_per_atom": -5}, "structure": {"cell": {"a": 6.007, "b": 3.704, "c": 6.915, "beta": 90.89}, "sites": [["V", "1a", 0, 0, 0], ["V", "1a", 0.4902, 0, 0.1343], ["V", "1b", 0.5538, 0.5, 0.4947], ["Ni", "1a", 0.4009, 0, 0.7581], ["Ni", "1a", 0.8796, 0, 0.3747], ["Ni", "1b", 0.1792, 0.5, 0.252], ["Ni", "1b", 0.6608, 0.5, 0.8742], ["As", "1a", 0.2596, 0, 0.4463], ["As", "1a", 0.791, 0, 0.6941], ["As", "1b", 0.2678, 0.5, 0.921], ["As", "1b", 0.7862, 0.5, 0.1895]], "relaxed_in": "r²SCAN", "before_relaxation": {"source": "a calculated one from the Open Quantum Materials Database", "space_group": "Pm", "cell": {"a": 5.987, "b": 3.67, "c": 7.016, "beta": 90.85}, "sites": [["V", "1a", 0, 0, 0], ["V", "1a", 0.4917, 0, 0.1343], ["V", "1b", 0.5605, 0.5, 0.4958], ["Ni", "1a", 0.4051, 0, 0.7566], ["Ni", "1a", 0.886, 0, 0.377], ["Ni", "1b", 0.1782, 0.5, 0.253], ["Ni", "1b", 0.6651, 0.5, 0.8749], ["As", "1a", 0.2726, 0, 0.4438], ["As", "1a", 0.8015, 0, 0.6944], ["As", "1b", 0.2691, 0.5, 0.9247], ["As", "1b", 0.7817, 0.5, 0.1918]]}}, "notes_on_the_results": {"notes": ["Through its 5 As, V1 shares edges with 4 V and 6 Ni, and corners with 8 V (V–As–V 134 to 141°) and 8 Ni. Through its 5 As, V2 shares edges with 6 V and 6 Ni, and corners with 4 V (V–As–V 134 to 141°) and 8 Ni. Through its 5 As, V3 shares edges with 4 V and 6 Ni, and corners with 4 V (V–As–V 134 to 135°) and 8 Ni. Through its 4 As, Ni1 shares edges with 4 V and 2 Ni, and corners with 6 V and 8 Ni (Ni–As–Ni 106 to 127°). Through its 4 As, Ni2 shares edges with 4 V and 2 Ni, and corners with 8 V and 8 Ni (Ni–As–Ni 106 to 127°). Through their 4 As, Ni3 and Ni4 each share edges with 5 V and 2 Ni, and corners with 5 V and 8 Ni (Ni–As–Ni 103 to 127°).", "The relaxed crystal is itself among the listed phases, one from OQMD."]}, "run_times": {"relaxation_and_ground_state": ["The learned potential PET-OMat, first guess at the structure, which DFT may not use (11 atoms): 10 s on 4 vCPUs (AMD EPYC).", "r²SCAN single point, 3 runs (11 atoms): from 22 s to 23 s (both of those: 60 k-points, spin-polarised) on 4 vCPUs (AMD EPYC), summing to 68 s.", "r²SCAN single point, 31 runs (spin-polarised): from 14 s (11 atoms, 288 k-points, light settings) to 93 s (22 atoms, 160 k-points, light settings) on 16 vCPUs (AMD EPYC), summing to 23 min.", "r²SCAN relaxation, 4 runs (spin-polarised): from 37 s (11 atoms, 240 k-points, 5 steps) to 59 s (22 atoms, 140 k-points, 6 steps) on 16 vCPUs (AMD EPYC), summing to 3.0 min.", "r²SCAN single point with band energies (11 atoms, 588 k-points, bands at 400 k-points, spin-polarised): 76 s on 16 vCPUs (AMD EPYC).", "Together these used 7.4 vCPU-hours."]}}